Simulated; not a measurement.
{"material": "ZrCu₅ on GaN(000-1)", "family": "contacts to nitride semiconductors", "design": {"semiconductor": "GaN", "face": "(000-1)", "contact": "ZrCu5"}, "name": "ZrCu₅ on GaN(000-1)", "semiconductor": "GaN", "semiconductor_face": "(000-1)", "contact": "ZrCu5", "contact_structure": "relaxed from COD 1524372", "contact_space_group": "F-43m", "spin": "none, so any magnetic order is left out", "terminating_element": null, "segregated_element": null, "method": "Periodic cells of alternating semiconductor and contact, each with two interfaces and its own orientation of the contact, which takes the strain. The learned potential PET-MAD chose each cell's endings and arrangement. Our DFT code then relaxed all but the semiconductor's middle in r²SCAN (PAW, 480 eV). A barrier joins r²SCAN's Fermi level to the bulk's HSE06 band edges through the electrostatic potential in that middle, with spin–orbit coupling in the valence edge. It is the named face's, and the interface energy is the mean of that face's and the opposite one's. The interface energy is against the bulk semiconductor and the strained contact, whose strain energy is the learned potential's, at the chemical potentials given, which are in the middle of any range that is left free, and against the pure element for any added atoms. That with no reservoir has each cell at the potentials that favour it least, of those that the two crystals allow. A relaxation has settled once its forces are under 0.12 eV/Å and the next step promises under 0.03 eV, or once they are under 0.35 eV/Å and two steps have gained under 0.03 eV.", "check_against_measurements": {"summary": "This method failed its comparison with measurements on such contacts. Against published electron barriers of 13 contacts on GaN and AlN, it was 1.16 eV off (root mean square), though studies of n-type and p-type layers differ by more than that among themselves. Within one study, the difference between two contacts was 1.00 eV off, which is worse than the 0.42 eV of predicting none. AlGaN₂, BN, most compounds and interface energies are unchecked. That comparison came before the search was made to favour stoichiometric faces, and a rerun of most of its cases was still worse than predicting none. The calculated gaps of GaN and AlN are 3.15 and 5.61 eV, against a measured 3.43 (Liu et al., MRS Proceedings) and 6.02 (Physical Review B 82, 075208, 2010). So these values are this method's, and aren't known to be a real contact's.", "properties": {}}, "notes": ["with one cell, the barrier is that of the arrangement found, and another search could give a different one", "on this polar face the barrier is rough, as the potential's slope in the semiconductor's middle is followed in a straight line to the face", "every interface is clean and at 0 K; the search lets the outer 3 to 4 Å of each crystal mix, which for a reactive metal can take up most or all of the contact, as that may be only 11 Å thick", "the search is short and can miss the lowest arrangement, and the barriers have no image lowering or band bending", "the k-mesh is shifted to leave out the zone's centre, so states at a band's very edge aren't sampled; a negative barrier means that the Fermi level lies in the band, and its size is rough", "VASP supplied the band edges' small steps from the k-mesh to the true extrema, and the spin–orbit shift", "in choosing the cells, any more or less N than a stoichiometric face has was priced at whichever end of the semiconductor's range of chemical potentials favours it least", "the search could add or remove outer atoms, so the element that meets the contact needn't be the one that usually ends this face"], "electron_barrier_eV": 0.45, "hole_barrier_eV": 2.71, "hse06_band_gap_eV": 3.15, "interface_energy_J_per_m2": 0.64, "interface_energy_with_no_reservoir_J_per_m2": 1.1, "values_are": "means over the cells", "cells_without_a_result": 0, "barrier_standard_error_eV": 0.27, "barrier_standard_error_is": "from the 0.27 eV by which such a contact's cells usually scatter", "chemical_potentials_against_the_elements_eV": {"Ga": -0.65, "N": -0.65, "Zr": -0.41, "Cu": -0.08}, "cells": [{"contact_face": "(111)", "contact_strains_percent": [0.9, 0.9], "area_angstrom2": 61.6, "formula": "Cu50Ga60N63Zr14", "electron_barrier_eV": 0.45, "hole_barrier_eV": 2.71, "interface_energy_J_per_m2": 0.64, "rough_electron_barrier_at_the_opposite_face_eV": 0.53, "k_mesh": [4, 4, 1], "largest_force_eV_per_angstrom": 0.107, "relaxation_settled": true, "thickest_mixed_layer_angstrom": 0.4, "contact_atoms": 64, "contact_atoms_over_3.6_angstrom_from_the_semiconductors": 46, "structure_from_the_learned_potential": {"lattice_angstrom": [[6.377, 5.523, 0.0], [-7.971, 2.761, 0.0], [-1.739, 2.208, 37.407]], "species": ["Cu", "Cu", "Cu", "Cu", "Cu", "Cu", "Cu", "Cu", "Cu", "Cu", "Cu", "Cu", "Cu", "Cu", "Cu", "Zr", "Zr", "Zr", "Ga", "Ga", "Ga", "Zr", "N", "N", "Ga", "N", "N", "N", "N", "N", "Ga", "Ga", "Ga", "Ga", "N", "Ga", "N", "Ga", "Ga", "N", "N", "N", "N", "N", "Ga", "Ga", "Ga", "Ga", "Ga", "Ga", "Ga", "Ga", "N", "N", "N", "N", "N", "N", "N", "Ga", "Ga", "Ga", "Ga", "Ga", "Ga", "Ga", "N", "N", "N", "N", "N", "N", "N", "Ga", "Ga", "Ga", "Ga", "Ga", "Ga", "Ga", "N", "N", "N", "N", "N", "N", "N", "Ga", "Ga", "Ga", "Ga", "Ga", "Ga", "Ga", "N", "N", "N", "N", "N", "N", "N", "Ga", "Ga", "Ga", "Ga", "Ga", "Ga", "Ga", "N", "N", "N", "N", "N", "N", "N", "Ga", "Ga", "Ga", "Ga", "Ga", "Ga", "Ga", "N", "N", "N", "N", "N", "N", "N", "Ga", "Ga", "Ga", "Ga", "Ga", "Ga", "Zr", "N", "N", "N", "N", "N", "N", "N", "Cu", "Cu", "Cu", "Cu", "Cu", "Zr", "Zr", "Zr", "Cu", "Cu", "Cu", "Cu", "Cu", "Cu", "Cu", "Cu", "Cu", "Cu", "Cu", "Cu", "Cu", "Cu", "Cu", "Zr", "Zr", "Zr", "Cu", "Cu", "Cu", "Cu", "Cu", "Cu", "Cu", "Cu", "Cu", "Cu", "Cu", "Cu", "Cu", "Cu", "Cu", "Zr", "Zr", "Zr"], "cartesian_positions_angstrom": [[-4.375, 1.98, -15.172], [-3.568, 4.255, -15.089], [-5.897, 3.762, -15.241], [1.136, 5.126, -15.117], [3.588, 5.603, -15.04], [0.389, 2.854, -15.084], [-0.424, 0.475, -15.087], [-1.225, 4.665, -14.914], [-2.84, 6.514, -14.797], [-0.514, 6.866, -13.788], [-1.883, 2.332, -13.744], [2.731, 3.391, -13.7], [-4.362, 3.44, -13.1], [0.167, 4.131, -12.967], [4.786, 5.375, -12.846], [2.043, 6.266, -12.884], [0.958, 1.292, -12.958], [-3.259, 5.599, -11.159], [-0.028, 5.483, -10.87], [-4.825, 2.823, -10.848], [1.58, 2.892, -10.804], [-1.539, 2.666, -10.894], [1.624, 6.434, -10.245], [-6.425, 3.695, -10.158], [3.348, 5.464, -10.675], [-1.613, 6.394, -10.086], [-3.181, 3.745, -10.118], [3.208, 3.642, -9.991], [0.01, 3.714, -9.96], [-1.565, 0.888, -9.859], [-1.668, 8.226, -10.763], [-3.18, 3.698, -8.111], [3.191, 3.661, -8.039], [0.004, 3.688, -8.033], [-7.95, 2.738, -7.456], [-1.588, 0.918, -7.957], [-4.782, 2.761, -7.544], [-1.597, 6.426, -8.109], [1.598, 6.44, -8.169], [-1.606, 2.78, -7.432], [-3.179, 5.517, -7.454], [1.592, 2.738, -7.461], [3.16, 5.514, -7.462], [0.014, 5.544, -7.487], [-6.395, 3.682, -8.144], [-4.783, 2.76, -5.539], [-3.183, 5.52, -5.494], [-1.6, 2.773, -5.477], [0.008, 5.533, -5.511], [0.013, -0.01, -5.493], [1.594, 2.748, -5.495], [3.173, 5.522, -5.492], [-6.37, 3.673, -4.88], [3.187, 3.679, -4.88], [-3.202, 3.68, -4.878], [-1.59, 6.436, -4.875], [-1.594, 0.916, -4.886], [0.006, 3.688, -4.881], [1.591, 6.454, -4.88], [-6.377, 3.682, -2.917], [3.188, 3.682, -2.917], [-3.188, 3.682, -2.917], [-1.594, 6.443, -2.917], [-1.594, 0.92, -2.917], [0.0, 3.682, -2.917], [1.594, 6.443, -2.917], [-4.783, 2.761, -2.277], [-3.188, 5.522, -2.277], [-1.594, 2.761, -2.277], [0.0, 5.522, -2.277], [0.0, 0.0, -2.277], [1.594, 2.761, -2.277], [3.188, 5.522, -2.277], [-4.783, 2.761, -0.32], [-3.188, 5.522, -0.32], [-1.594, 2.761, -0.32], [0.0, 5.522, -0.32], [0.0, 0.0, -0.32], [1.594, 2.761, -0.32], [3.188, 5.522, -0.32], [-6.377, 3.682, 0.32], [3.188, 3.682, 0.32], [-3.188, 3.682, 0.32], [-1.594, 6.443, 0.32], [-1.594, 0.92, 0.32], [0.0, 3.682, 0.32], [1.594, 6.443, 0.32], [-6.377, 3.682, 2.277], [3.188, 3.682, 2.277], [-3.188, 3.682, 2.277], [-1.594, 6.443, 2.277], [-1.594, 0.92, 2.277], [0.0, 3.682, 2.277], [1.594, 6.443, 2.277], [-4.783, 2.761, 2.917], [-3.188, 5.522, 2.917], [-1.594, 2.761, 2.917], [0.0, 5.522, 2.917], [0.0, 0.0, 2.917], [1.594, 2.761, 2.917], [3.188, 5.522, 2.917], [-4.783, 2.766, 4.859], [-3.19, 5.528, 4.86], [-1.591, 2.764, 4.859], [0.0, 5.522, 4.86], [0.005, 0.004, 4.86], [1.595, 2.764, 4.856], [3.188, 5.524, 4.859], [-6.375, 3.693, 5.525], [3.18, 3.681, 5.525], [-3.188, 3.685, 5.504], [-1.594, 6.445, 5.509], [-1.593, 0.922, 5.504], [0.007, 3.678, 5.525], [1.593, 6.445, 5.504], [1.591, 6.439, 7.436], [-1.585, 0.926, 7.435], [-3.194, 3.692, 7.436], [-1.594, 6.447, 7.445], [0.008, 3.679, 7.461], [3.179, 3.682, 7.461], [-6.375, 3.696, 7.462], [-4.786, 2.759, 8.088], [3.195, 5.526, 8.087], [-1.598, 2.771, 8.087], [-3.202, 5.529, 8.094], [0.003, 5.513, 8.093], [-7.962, 2.774, 8.093], [1.595, 2.766, 8.243], [-4.76, 2.715, 10.012], [3.223, 5.572, 10.009], [-1.648, 2.773, 10.01], [-3.157, 5.534, 10.03], [-0.021, 5.551, 10.029], [-1.602, 8.259, 10.029], [1.594, 2.767, 10.402], [-1.594, 6.448, 10.591], [1.612, 6.42, 10.661], [-3.218, 3.684, 10.662], [-1.579, 0.952, 10.659], [3.327, 3.8, 10.889], [-6.346, 3.51, 10.889], [-0.167, 3.75, 10.888], [-3.571, 4.418, 12.467], [1.142, 5.766, 12.471], [-0.786, 0.891, 12.469], [-1.599, 6.449, 12.512], [-3.2, 1.848, 12.488], [3.693, 4.441, 12.964], [-0.909, 3.758, 12.964], [-5.988, 2.876, 12.968], [1.364, 4.147, 14.386], [-5.079, 5.035, 14.382], [0.499, 1.884, 14.389], [-2.668, 5.516, 14.5], [-0.26, 5.992, 14.506], [-1.877, 7.838, 14.499], [-3.483, 3.208, 14.554], [2.143, 6.446, 14.555], [-1.88, 1.416, 14.552], [-1.092, 3.694, 15.953], [-5.851, 2.759, 15.956], [3.713, 4.626, 15.958], [-0.516, 0.936, 16.442], [1.058, 5.488, 16.446], [-3.765, 4.638, 16.44], [-1.603, 6.453, 16.947], [1.582, 2.771, 16.869], [-3.198, 1.851, 16.968], [-2.397, 4.156, 18.386], [-7.171, 3.22, 18.405], [2.398, 5.057, 18.428], [-0.807, 2.318, 18.4], [0.791, 6.912, 18.394], [-4.004, 6.012, 18.431], [-0.016, 4.59, 18.414], [-4.815, 3.692, 18.401], [4.764, 5.519, 18.413], [-1.588, 6.432, 19.871], [1.572, 2.757, 19.815], [-3.212, 1.87, 19.894], [-1.127, 3.683, 20.34], [-5.845, 2.735, 20.344], [3.735, 4.655, 20.414], [-0.574, 0.894, 20.834], [1.082, 5.536, 20.845], [-3.741, 4.627, 20.833]]}, "structure_relaxed_in_r2scan": {"lattice_angstrom": [[6.377, 5.523, 0.0], [-7.971, 2.761, 0.0], [-1.783, 2.255, 37.389]], "species": ["Cu", "Cu", "Cu", "Cu", "Cu", "Cu", "Cu", "Cu", "Cu", "Cu", "Cu", "Cu", "Cu", "Cu", "Cu", "Zr", "Zr", "Zr", "Ga", "Ga", "Ga", "Zr", "N", "N", "Ga", "N", "N", "N", "N", "N", "Ga", "Ga", "Ga", "Ga", "N", "Ga", "N", "Ga", "Ga", "N", "N", "N", "N", "N", "Ga", "Ga", "Ga", "Ga", "Ga", "Ga", "Ga", "Ga", "N", "N", "N", "N", "N", "N", "N", "Ga", "Ga", "Ga", "Ga", "Ga", "Ga", "Ga", "N", "N", "N", "N", "N", "N", "N", "Ga", "Ga", "Ga", "Ga", "Ga", "Ga", "Ga", "N", "N", "N", "N", "N", "N", "N", "Ga", "Ga", "Ga", "Ga", "Ga", "Ga", "Ga", "N", "N", "N", "N", "N", "N", "N", "Ga", "Ga", "Ga", "Ga", "Ga", "Ga", "Ga", "N", "N", "N", "N", "N", "N", "N", "Ga", "Ga", "Ga", "Ga", "Ga", "Ga", "Ga", "N", "N", "N", "N", "N", "N", "N", "Ga", "Ga", "Ga", "Ga", "Ga", "Ga", "Zr", "N", "N", "N", "N", "N", "N", "N", "Cu", "Cu", "Cu", "Cu", "Cu", "Zr", "Zr", "Zr", "Cu", "Cu", "Cu", "Cu", "Cu", "Cu", "Cu", "Cu", "Cu", "Cu", "Cu", "Cu", "Cu", "Cu", "Cu", "Zr", "Zr", "Zr", "Cu", "Cu", "Cu", "Cu", "Cu", "Cu", "Cu", "Cu", "Cu", "Cu", "Cu", "Cu", "Cu", "Cu", "Cu", "Zr", "Zr", "Zr"], "cartesian_positions_angstrom": [[-4.31, 1.959, -15.19], [-3.524, 4.213, -15.115], [-5.851, 3.718, -15.221], [1.179, 5.082, -15.121], [3.636, 5.563, -15.03], [0.435, 2.819, -15.089], [-0.386, 0.427, -15.087], [-1.176, 4.607, -14.935], [-2.819, 6.467, -14.751], [-0.568, 6.778, -13.694], [-1.85, 2.306, -13.741], [2.797, 3.36, -13.639], [-4.308, 3.439, -13.096], [0.231, 4.067, -12.959], [4.823, 5.4, -12.827], [2.054, 6.242, -12.932], [0.983, 1.272, -12.969], [-3.298, 5.592, -11.124], [-0.011, 5.521, -10.912], [-4.841, 2.806, -10.859], [1.562, 2.905, -10.835], [-1.546, 2.646, -10.904], [1.619, 6.45, -10.171], [-6.427, 3.706, -10.138], [3.318, 5.484, -10.688], [-1.616, 6.389, -10.089], [-3.195, 3.738, -10.11], [3.187, 3.655, -9.979], [-0.01, 3.729, -9.985], [-1.569, 0.889, -9.864], [-1.657, 8.216, -10.784], [-3.188, 3.702, -8.127], [3.181, 3.67, -8.044], [-0.004, 3.699, -8.065], [-7.952, 2.742, -7.452], [-1.592, 0.92, -7.97], [-4.789, 2.77, -7.524], [-1.598, 6.431, -8.129], [1.593, 6.448, -8.17], [-1.61, 2.786, -7.432], [-3.184, 5.523, -7.451], [1.582, 2.748, -7.455], [3.159, 5.521, -7.447], [0.008, 5.547, -7.476], [-6.399, 3.691, -8.161], [-4.786, 2.765, -5.542], [-3.186, 5.522, -5.501], [-1.602, 2.776, -5.487], [0.004, 5.534, -5.517], [0.012, -0.009, -5.501], [1.588, 2.753, -5.502], [3.171, 5.525, -5.494], [-6.372, 3.678, -4.872], [3.185, 3.68, -4.871], [-3.202, 3.683, -4.869], [-1.593, 6.439, -4.866], [-1.593, 0.92, -4.877], [0.002, 3.691, -4.871], [1.589, 6.457, -4.872], [-6.377, 3.682, -2.917], [3.188, 3.682, -2.917], [-3.188, 3.682, -2.917], [-1.594, 6.443, -2.917], [-1.594, 0.92, -2.917], [0.0, 3.682, -2.917], [1.594, 6.443, -2.917], [-4.783, 2.761, -2.277], [-3.188, 5.522, -2.277], [-1.594, 2.761, -2.277], [0.0, 5.522, -2.277], [0.0, 0.0, -2.277], [1.594, 2.761, -2.277], [3.188, 5.522, -2.277], [-4.783, 2.761, -0.32], [-3.188, 5.522, -0.32], [-1.594, 2.761, -0.32], [0.0, 5.522, -0.32], [0.0, 0.0, -0.32], [1.594, 2.761, -0.32], [3.188, 5.522, -0.32], [-6.377, 3.682, 0.32], [3.188, 3.682, 0.32], [-3.188, 3.682, 0.32], [-1.594, 6.443, 0.32], [-1.594, 0.92, 0.32], [0.0, 3.682, 0.32], [1.594, 6.443, 0.32], [-6.377, 3.682, 2.277], [3.188, 3.682, 2.277], [-3.188, 3.682, 2.277], [-1.594, 6.443, 2.277], [-1.594, 0.92, 2.277], [0.0, 3.682, 2.277], [1.594, 6.443, 2.277], [-4.783, 2.761, 2.917], [-3.188, 5.522, 2.917], [-1.594, 2.761, 2.917], [0.0, 5.522, 2.917], [0.0, 0.0, 2.917], [1.594, 2.761, 2.917], [3.188, 5.522, 2.917], [-4.783, 2.765, 4.869], [-3.192, 5.526, 4.87], [-1.591, 2.762, 4.869], [0.001, 5.519, 4.87], [0.005, 0.004, 4.87], [1.595, 2.763, 4.86], [3.188, 5.522, 4.869], [-6.373, 3.695, 5.517], [3.178, 3.68, 5.517], [-3.187, 3.684, 5.499], [-1.593, 6.444, 5.501], [-1.593, 0.921, 5.498], [0.01, 3.675, 5.517], [1.594, 6.445, 5.499], [1.594, 6.436, 7.447], [-1.583, 0.926, 7.446], [-3.195, 3.69, 7.447], [-1.593, 6.446, 7.452], [0.014, 3.67, 7.471], [3.171, 3.68, 7.471], [-6.37, 3.703, 7.471], [-4.788, 2.757, 8.077], [3.2, 5.523, 8.076], [-1.596, 2.773, 8.075], [-3.204, 5.532, 8.072], [0.004, 5.507, 8.071], [-7.955, 2.775, 8.071], [1.596, 2.764, 8.258], [-4.773, 2.7, 10.023], [3.244, 5.569, 10.022], [-1.654, 2.79, 10.02], [-3.16, 5.539, 10.026], [-0.022, 5.541, 10.025], [-1.594, 8.26, 10.026], [1.594, 2.767, 10.471], [-1.591, 6.447, 10.549], [1.618, 6.393, 10.622], [-3.243, 3.694, 10.622], [-1.555, 0.972, 10.624], [3.342, 3.808, 10.872], [-6.346, 3.495, 10.872], [-0.181, 3.756, 10.872], [-3.544, 4.378, 12.462], [1.158, 5.805, 12.464], [-0.823, 0.873, 12.47], [-1.606, 6.446, 12.486], [-3.202, 1.846, 12.508], [3.685, 4.399, 12.995], [-0.869, 3.777, 13.005], [-6.044, 2.896, 13.008], [1.367, 4.147, 14.425], [-5.078, 5.021, 14.412], [0.496, 1.884, 14.434], [-2.647, 5.492, 14.5], [-0.249, 6.03, 14.502], [-1.919, 7.82, 14.502], [-3.505, 3.195, 14.567], [2.165, 6.432, 14.566], [-1.874, 1.45, 14.568], [-1.074, 3.707, 15.946], [-5.858, 2.782, 15.952], [3.706, 4.6, 15.949], [-0.51, 0.914, 16.443], [1.045, 5.49, 16.441], [-3.752, 4.64, 16.439], [-1.604, 6.447, 16.964], [1.586, 2.771, 16.935], [-3.2, 1.852, 17.015], [-2.385, 4.153, 18.377], [-7.17, 3.225, 18.416], [2.392, 5.056, 18.42], [-0.802, 2.32, 18.394], [0.783, 6.919, 18.388], [-4.0, 6.01, 18.432], [-0.016, 4.593, 18.419], [-4.811, 3.69, 18.396], [4.769, 5.516, 18.41], [-1.609, 6.436, 19.881], [1.605, 2.779, 19.848], [-3.21, 1.831, 19.895], [-1.118, 3.673, 20.344], [-5.838, 2.741, 20.347], [3.727, 4.68, 20.402], [-0.579, 0.892, 20.838], [1.058, 5.53, 20.822], [-3.721, 4.601, 20.796]]}}], "notes_on_the_results": {"notes": ["in cell 1 one or more of the contact's atoms have at least four N neighbours, as in their nitride, which the mixed layer's thickness can miss; the barrier is that of this reacted interface", "the search could add or remove atoms at the chemical potentials given, as if from a reservoir, and the interface energy includes what that gained; had the two crystals been their only source, with pure elements left over, the same cells would give 1.10 J/m², or less if those elements reacted in turn"]}, "run_times": ["structure search with the learned potential PET-MAD (187 atoms): 793 s on 16 vCPUs (Intel Xeon).", "r²SCAN relaxation in our DFT code (187 atoms): 552 s on 16 vCPUs (Intel Xeon).", "r²SCAN single point in our DFT code (187 atoms): 2,298 s on 16 vCPUs (Intel Xeon)."]}